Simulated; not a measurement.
{"formula": "NbAuZn", "space_group": "P4/nmm", "property": "relaxed structure and formation energy", "method": {"name": "r²SCAN", "program": "our DFT code", "known_error": "On alloys and other crystals with few anions or none in our tests, it missed measured formation enthalpies by 0.05 eV per atom and volumes by 1.5% on average. Its competing phases and elements may have used any of our builds. Put on one zero, their energies agreed within 0.13 meV per atom in nine of ten, but about one magnetic run in fifty ended in another state."}, "notes": ["A learned potential took the relaxation's first steps, and DFT finished it. No distortion of lower symmetry was looked for, except any that an order of spins or orbitals brings, so the crystal may be unstable against one.", "The values with spin–orbit coupling rest on a further run, with no atom moved. All the others leave it out. In our tests on six compounds, our DFT code and VASP differed by 0.01 eV per atom on average in the coupling's effect on the formation energy.", "The hull is built from a list of measured and predicted phases of these elements, in the same method. Most of those were relaxed by a learned potential and then loosely by DFT, which in a few left the potential's cell as it was.", "In our tests the cohesive energies of 22 transition metals missed by 0.4 eV per atom on average, and a compound carries its elements' errors in proportion.", "The states at the Fermi level are averaged over about 0.1 eV.", "The formation energy is relative to bcc Nb, fcc Au and hcp Zn.", "Our list of phases has no other structure of this formula, so none was compared."], "values": {"formation_energy_eV_per_atom": -0.143, "energy_above_hull_meV_per_atom": 73, "cohesive_energy_eV_per_atom": 3.92, "band_gap_eV": 0.0, "states_at_fermi_level_per_eV_per_atom": 0.36, "unenhanced_sommerfeld_coefficient_mJ_per_K2_per_mol_of_atoms": 0.84, "density_g_per_cm3": 11.96, "volume_Å3_per_atom": 16.45, "magnetic_order": "none", "formation_energy_with_spin_orbit_eV_per_atom": -0.158, "band_gap_with_spin_orbit_eV": 0.0, "states_at_fermi_level_with_spin_orbit_per_eV_per_atom": 0.36, "dimensions_of_bonding": 3, "is_polar": false, "nearest_neighbours_Å": {"Zn–Zn": 2.66, "Au–Zn": 2.75, "Nb–Nb": 2.88}, "neighbours": {"Nb": "8 Nb (4 at 2.88 and 4 at 3.06 Å) and 4 Au at 2.93 Å [cuboctahedron]", "Au": "4 Zn at 2.75 Å, 4 Au at 2.88 Å and 4 Nb at 2.93 Å [cuboctahedron]", "Zn": "8 Zn (4 at 2.66 and 4 at 2.88 Å) and 4 Au at 2.75 Å [cuboctahedron]"}, "shortest_distances_of_other_pairs_Å": {"Nb–Zn": 3.94}, "lowest_mixture_of_other_formulas": [{"formula": "Nb3Au2", "space_group": "I4/mmm", "share_of_atoms": 0.417, "formation_energy_eV_per_atom": -0.193, "structure_is_from": "the Materials Project"}, {"formula": "AuZn", "space_group": "P2_13", "share_of_atoms": 0.333, "formation_energy_eV_per_atom": -0.232, "structure_is_by_analogy": true}, {"formula": "NbZn2", "space_group": "P6_3/mmc", "share_of_atoms": 0.25, "formation_energy_eV_per_atom": -0.232, "structure_is_from": "the Materials Project"}], "energy_above_that_mixture_meV_per_atom": 73}, "structure": {"origin_choice": 2, "cell": {"a": 2.885, "c": 11.856}, "sites": [["Nb", "2c", 0.25, 0.25, 0.096], ["Au", "2c", 0.25, 0.25, 0.7271], ["Zn", "2c", 0.25, 0.25, 0.4282]], "relaxed_in": "r²SCAN", "before_relaxation": {"source": "a calculated one from the Alexandria database", "space_group": "P4/nmm", "origin_choice": 2, "cell": {"a": 2.855, "c": 12.519}, "sites": [["Nb", "2c", 0.25, 0.25, 0.0913], ["Au", "2c", 0.25, 0.25, 0.7357], ["Zn", "2c", 0.25, 0.25, 0.4242]]}}, "notes_on_the_results": {"notes": ["The AuZn in the mixture lies 10 meV per atom below a measured form, which is in space group Pm-3m (COD 1510322).", "No lower state came from starting with parallel spins."]}, "run_times": {"relaxation_and_ground_state": ["The learned potential PET-MAD, first guess at the structure, which DFT may not use (6 atoms): 8 s on 4 vCPUs (Intel Xeon).", "Our DFT code, r²SCAN single point, 5 runs (6 atoms): from 7 s (288 k-points, light settings) to 20 s (864 k-points) on 4 vCPUs (Intel Xeon), summing to 68 s.", "Our DFT code, r²SCAN relaxation (6 atoms, 507 k-points, 5 steps): 16 s on 4 vCPUs (Intel Xeon).", "Our DFT code, r²SCAN relaxation (6 atoms, 864 k-points, 4 steps): 13 s on 16 vCPUs (Intel Xeon).", "Our DFT code, r²SCAN single point with band energies (6 atoms, 484 k-points, bands at 207 k-points): 22 s on 4 vCPUs (Intel Xeon).", "Our DFT code, r²SCAN single point with density of states (6 atoms, 200 k-points, 1,600-point k-mesh for the density of states): 16 s on 4 vCPUs (Intel Xeon).", "Our DFT code, r²SCAN+SOC single point with density of states (6 atoms, 200 k-points, 1,600-point k-mesh for the density of states): 22 s on 16 vCPUs (Intel Xeon).", "Together these used 18 vCPU-minutes."]}}